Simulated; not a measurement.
{"formula": "Ba4AgGe", "space_group": "C2/c", "property": "plasma frequency and Fermi velocity", "method": {"name": "r²SCAN", "program": "The DFT code and BoltzTraP2 26.3.1", "known_error": "In our tests on 28 metals, its plasma frequencies missed the measured ones by 13% in the median and were mostly too high, most of all in the magnets Fe and FeSn, at 1.7 and 2.6 times the measured."}, "notes": ["BoltzTraP2 interpolated the bands from 865 irreducible k-points. The sums over the Fermi surface are at 300 K, without spin–orbit coupling. The plasma frequency is Drude's, unscreened. All electrons are taken to have one mean free path λ, which isn't calculated. Correlations that make electrons heavier are left out.", "These are the figures of the magnetic order that is given, and can change much with that order."], "caution": "The crystal's structure or ground state is in some doubt; see the notes after the results.", "structure": {"cell": {"a": 10.791, "b": 15.334, "c": 8.011, "beta": 127.8}, "sites": [["Ba", "8f", 0.1318, 0.191, 0.1009], ["Ba", "8f", 0.1946, 0.452, 0.251], ["Ag", "4e", 0, 0.002, 0.25], ["Ge", "4e", 0, 0.6335, 0.25]], "relaxed_in": "r²SCAN", "starting_structure": "a calculated one from the Alexandria database"}, "values": {"plasma_frequency_eV": 1.52, "rms_fermi_velocity_1e5_m_per_s": 2.4, "resistivity_times_mean_free_path_1e-16_ohm_m2": 55.8, "lowest_plasma_frequency_eV": 0.91, "highest_plasma_frequency_eV": 1.97, "resistivity_times_mean_free_path_along_best_axis_1e-16_ohm_m2": 36.4, "resistivity_times_mean_free_path_along_worst_axis_1e-16_ohm_m2": 134, "spin_polarisation_of_current_percent": 9}, "ground_state": {"method": "r²SCAN", "program": "dft", "energy_above_hull_meV_per_atom": null, "magnetic_order": "ferromagnetic", "kind_of_order_is_decided_in_this_method": false}, "notes_on_the_results": {"notes": ["The plasma frequency is 1.97 eV at 5° from c, 1.47 at 5° from the normal to the bc plane and 0.91 along b, with a root mean square of 1.52.", "The resistivity times λ is 36.4 × 10⁻¹⁶ Ω m² at 4° from c, 53.2 at 4° from the normal to the bc plane and 134 along b, with a harmonic mean of 55.8.", "The mean plasma frequency is 1.12 eV for the majority spin and 1.02 eV for the minority spin, which add in squares. In these sums the two spins have 0.38 and 0.29 states per eV and atom, with root-mean-square velocities of 2.34 and 2.48 × 10⁵ m/s. With one relaxation time, the current's spin polarisation is 9%, in favour of the majority spin.", "The remaining notes are on the crystal's structure and ground state.", "DFT often gives a metal weak moments that the real one lacks, so this one's may not be real."]}, "run_times": {"this_property": ["r²SCAN single point with band energies, 7 runs (12 atoms, 168 k-points, spin-polarised): from 96 s (bands at 320 k-points) to 5.8 min (bands at 865 k-points) on 16 vCPUs, summing to 19 min.", "BoltzTraP2, band interpolation and Boltzmann transport, 4 runs (12 atoms, 15 bands): from 3 s (48 irreducible k-points) to 6 s (865 irreducible k-points) on 4 vCPUs (AMD EPYC), summing to 15 s.", "Together these used 5.0 vCPU-hours."]}}